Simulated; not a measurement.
{"formula": "ScNpO3", "space_group": "Pnma", "property": "electric field gradients and quadrupole couplings", "method": {"name": "r²SCAN+U (U = 1 eV on Np)", "program": "dft", "known_error": "In our tests on 74 crystals, none a known magnet or with a U, 83 quadrupole couplings lay typically 10% from the measured ones, but small ones can be far off, and in four salts with nearly degenerate d orbitals Fe's Mössbauer splittings were mostly 1.6 to 3 times too large."}, "notes": ["The gradients are for atoms at rest. Vzz is the tensor's principal value of largest size. A coupling is the size of eQVzz/h, for the isotope's tabulated quadrupole moment Q (Stone, IAEA, INDC(NDS)-0833, 2021). A site's number counts its element's sites in the structure's order.", "Spin–orbit coupling is left out, which can move the gradients at and beside Np. In our tests it moved some heavy elements' by next to nothing, and Bi's in Bi₂Se₃ by over half.", "The gradients are those of the magnetic state, whose order, uneven filling of the orbitals or slight distortion can give a site a gradient or an asymmetry that the structure's symmetry forbids. Where it makes a site's atoms differ, the largest is given. An NQR line leaves out the hyperfine field of that order, which would split it.", "The remaining notes are on the crystal's structure and ground state.", "The ground state's moments on neptunium are the spins alone, without the orbital moments that spin–orbit coupling brings. The real moments on neptunium, and their order, may be quite different, or they may vanish.", "With spin–orbit coupling a gap in r²SCAN+U is usually too narrow, so it needn't be nearer the real one than the gap without.", "r²SCAN+U can choose the wrong magnetic order, or give one to a crystal that really has none."], "caution": "The crystal's structure or ground state is in some doubt; see the notes after the results.", "values": {"sites": {"Sc": {"Vzz_1e21_V_per_m2": 0.96, "asymmetry": 0.44, "Vzz_axis": "at 75° to its shortest bond (to O)", "isotope": "45Sc", "quadrupole_coupling_size_MHz": 5.1, "highest_NQR_line_MHz": 1.07}, "Np": {"Vzz_1e21_V_per_m2": null}, "O1": {"Vzz_1e21_V_per_m2": 1.12, "asymmetry": 0.78, "isotope": "17O", "quadrupole_coupling_size_MHz": 0.695, "highest_NQR_line_MHz": 0.191}, "O2": {"Vzz_1e21_V_per_m2": 2.36, "asymmetry": 0.35, "isotope": "17O", "quadrupole_coupling_size_MHz": 1.46, "highest_NQR_line_MHz": 0.428}}}, "structure": {"cell": {"a": 5.823, "b": 8.013, "c": 5.588}, "sites": [["Sc", "4a", 0, 0, 0], ["Np", "4c", 0.053, 0.25, 0.4891], ["O", "4c", 0.4642, 0.25, 0.6034], ["O", "8d", 0.1945, 0.5521, 0.6925]], "relaxed_in": "r²SCAN+U (U = 1 eV on Np)", "starting_structure": "a calculated one from the Open Quantum Materials Database"}, "ground_state": {"method": "r²SCAN+U", "program": "dft", "energy_above_hull_meV_per_atom": 0, "magnetic_order": "antiferromagnetic"}, "notes_on_the_results": {"notes": ["In 10²¹ V/m², Vzz comes out as −30.2 (asymmetry 0.41) at Np. That isn't given as a value, since the f shell may be partly filled, and this calculation can't be relied on for which of its orbitals are filled.", "The remaining notes are on the crystal's structure and ground state.", "The electrons with a U may settle in several states, and this is the lowest that a search found in this cell."]}, "run_times": {"this_property": ["r²SCAN+U single point with electric field gradients (20 atoms, 150 k-points, spin-polarised): 1.8 min on 16 vCPUs (Intel Xeon)."]}}